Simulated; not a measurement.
{"formula": "KPbMoF6", "space_group": "P-31c", "property": "effective masses", "method": {"name": "r²SCAN+U without spin–orbit coupling or phonons, as the bare bands' conductivity masses, averaged over each edge's carriers at 300 K", "program": "The DFT code and BoltzTraP2 26.3.1"}, "notes": ["A carrier's mass is the harmonic mean over directions.", "The distance to the next band is the least at one k-point, among the states within 0.1 eV of the edge.", "A density-of-states mass is that of one band with both spins which would hold as many carriers.", "Spin–orbit coupling on its heavy atoms can change the masses markedly.", "The moments are held in their order, which a real crystal may have lost at 300 K. Another order, even of nearly the same energy, can halve or double a heavy mass.", "Values are capped at 50 mₑ. A heavier mass is only rough, and the interpolation's noise can make it far too light.", "These masses can depend strongly on the U, and with the same U two codes differed by a quarter in one of our tests. Real carriers in such a crystal may hop as small polarons, which are left out.", "Coordinates of k are in the reciprocal axes of the conventional cell.", "The remaining notes are on the crystal's structure and ground state.", "The gap in r²SCAN+U may be too narrow, but a U on Mo or W can also open a gap in a crystal that is really a metal.", "r²SCAN+U can choose the wrong magnetic order, or give one to a crystal that really has none."], "caution": "Some of these results are doubtful; see the notes after them.", "structure": {"cell": {"a": 6.24, "c": 9.659}, "sites": [["K", "2b", 0, 0, 0], ["Pb", "2c", "1/3", "2/3", 0.25], ["Mo", "2d", "2/3", "1/3", 0.25], ["F", "12i", 0.0467, 0.3874, 0.6376]], "relaxed_in": "r²SCAN+U (U = 2.7 eV on Mo)", "starting_structure": "a calculated one from the Alexandria database"}, "values": {"electron_mass_mₑ": 3.8, "electron_masses_by_direction_mₑ": {"in the ab plane": 6.2, "along c": 2.1}, "electron_density_of_states_mass_mₑ": 2.9, "effective_density_of_conduction_states_at_300_K_per_cm3": 1.3e+20, "conduction_bottom_at": "Γ", "distance_to_the_next_conduction_band_of_its_spin_eV": 0.2, "distance_to_the_conduction_bottom_of_the_other_spin_eV": 0.06, "hole_mass_mₑ": 37, "hole_masses_by_direction_mₑ": {"in the ab plane": 27, "along c": "over 50"}, "hole_density_of_states_mass_mₑ": 19, "effective_density_of_valence_states_at_300_K_per_cm3": 2.2e+21, "valence_top_at": "near k = (0.29, 0.24, 0.33)", "distance_to_the_next_valence_band_of_its_spin_eV": 0.0, "distance_to_the_valence_top_of_the_other_spin_eV": 1.99}, "ground_state": {"method": "r²SCAN+U", "program": "dft", "energy_above_hull_meV_per_atom": 41, "magnetic_order": "ferromagnetic", "kind_of_order_is_decided_in_this_method": false}, "notes_on_the_results": {"notes": ["Holes, whose edge lies at a point near k = (0.29, 0.24, 0.33): 26.8 mₑ in the ab plane and 140 along c, with a harmonic mean of 36.8. Their density-of-states mass, that of one band with both spins which would hold as many carriers as all their valleys do, is 19.4 mₑ. At the edge's own wavevector, the next band of its spin lies 0.03 eV lower. Among the states within 0.1 eV of the edge, that vertical distance falls to zero. The other spin's edge lies about 1.99 eV lower.", "The remaining notes are on the crystal's structure and ground state.", "The magnetic order is undecided, since the lowest states are too close to rank with confidence."], "on_the_method": {"known_error": "We have no test on magnets or on bands as narrow as its electrons' and holes', whose masses depend strongly on the functional and the U, and whose real carriers often hop as small polarons."}}, "run_times": {"this_property": ["r²SCAN+U single point with band energies, 6 runs (18 atoms, 144 k-points, spin-polarised): from 11 s (bands at 1 k-point) to 71 s (bands at 320 k-points) on 16 vCPUs, summing to 3.4 min.", "BoltzTraP2, band interpolation and Boltzmann transport (18 atoms, 10 bands, 254 irreducible k-points): 6 s on 4 vCPUs (AMD EPYC).", "Together these used 54 vCPU-minutes."]}}